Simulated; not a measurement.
{"formula": "NbPdGa", "space_group": "P6_3/mmc", "property": "orbital make-up of the electronic states", "method": {"name": "r²SCAN, with Löwdin's projections of the states", "program": "our DFT code", "known_error": "In our tests on 61 crystals, our DFT code and VASP agreed within 0.05 eV on a centre and 1 point on a share nine times in ten, but another choice of orbitals often changes a share by 10 to 60% of itself, and typically moves a centre by 0.1 eV, or by 0.3 for an early metal's d and 0.7 for a metal's p."}, "notes": ["Our DFT code projects the states on free atoms' orbitals, made orthogonal by Löwdin's method, and our own script averages over energy, so counts and shares are approximate.", "A shell's centre is the mean energy of the middle 80% of its filled states, over all its element's atoms, and its marks are the means around their 10% and 90% points. Its count includes its share of the bonds, so a formally empty shell has one too.", "Energies are from the Fermi level, and states are counted down to −12 eV, or −17 for Nb 4d, Ga 4s and Ga 4p. A shell may have gaps between its marks, so its centre is a mean and needn't be a level. Weight in a distant band can pull a mark far out, and the centre too.", "Densities of states are of both spins, and are converged to about 5%, except beside narrow peaks and in dips. Those at the Fermi level are averaged over about 0.1 eV, so beside a steep edge they take in its tail.", "The rest of the states lies in shells that aren't named, such as most elements' outer s, or in no orbital, as between the atoms. Most metals' empty p shells aren't projected on, so their neighbours' counts and shares take in part of that weight."], "values": {"filled_shells": {"Nb 4d": {"electrons_per_atom": 4.2, "centre_eV": -2.55, "lower_mark_eV": -5.9, "upper_mark_eV": -0.4}, "Pd 4d": {"electrons_per_atom": 9.1, "centre_eV": -4.08, "lower_mark_eV": -5.5, "upper_mark_eV": -2.3}, "Ga 4s": {"electrons_per_atom": 1.1, "centre_eV": -7.35, "lower_mark_eV": -8.9, "upper_mark_eV": -2.3}, "Ga 4p": {"electrons_per_atom": 2.3, "centre_eV": -3.4, "lower_mark_eV": -6.1, "upper_mark_eV": -0.7}}, "states_at_the_fermi_level_per_eV_per_atom": 0.59, "mean_states_per_eV_per_atom_in_ranges_from_the_fermi_level": {"−1.5 to 0 eV": 0.54, "−0.3 to 0 eV": 0.63, "0 to 0.3 eV": 0.59, "0 to 1.5 eV": 0.77}, "shares_at_the_fermi_level_percent": {"Nb 4d": 54, "Ga 4p": 21, "Pd 4d": 15, "Ga 4s": 3, "the rest": 7}, "states_at_the_fermi_level_per_eV_per_atom_of_its_element": {"Nb 4d": 0.96, "Pd 4d": 0.26, "Ga 4s": 0.054, "Ga 4p": 0.38}}, "structure": {"cell": {"a": 4.44, "c": 5.502}, "sites": [["Nb", "2a", 0, 0, 0], ["Pd", "2c", "1/3", "2/3", 0.25], ["Ga", "2d", "1/3", "2/3", 0.75]], "relaxed_in": "r²SCAN", "starting_structure": "a calculated one from the Alexandria database"}, "ground_state": {"method": "r²SCAN", "program": "our DFT code", "energy_above_hull_meV_per_atom": 72, "magnetic_order": "none"}, "notes_on_the_results": {"notes": ["Within 1.5 eV of the Fermi level the density of states, per eV and atom and averaged over about 0.1 eV, is highest (1.15) at +0.50 eV. It stays above half of that from +0.12 to +1.43 eV. Within 1.5 eV of the Fermi level it is lowest (0.34) at −0.85 eV."]}, "run_times": {"this_property": ["Our DFT code, r²SCAN single point with density of states (6 atoms, 567 k-points, 3,468-point k-mesh for the density of states): 58 s on 4 vCPUs (Intel Xeon)."]}}